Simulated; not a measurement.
{"material": "amorphous Si₂₅Ge₂₂Te₅₃", "nominal_atomic_percent": {"Ge": 22.0, "Si": 25.0, "Te": 53.0}, "how_its_cells_were_made": "A learned potential (a NEP) cooled 6 melts of about 100 atoms (starting temperature 1200 K) at 0.7 K/ps, under 0.3 GPa, and another, PET-MAD, annealed them. VASP, in r²SCAN+rVV10 without spin, then relaxed each glass's atoms and volume at 0 K. The melts were cooled under a load, which was chosen to bring six trial glasses near their measured densities. So fast a quench leaves more disorder than a real glass has, and the composition may really crystallise or unmix.", "cell": "Number 5 of 6. One cell's values scatter about the glass's.", "atoms_in_the_cell": {"Ge": 22, "Si": 25, "Te": 53}, "structure": {"method": "A learned potential's quench, last relaxed in r²SCAN+rVV10 by our DFT code.", "cubic_cell_side_angstrom": 14.627, "positions_angstrom": {"Ge": [[8.24, 3.96, 3.92], [5.51, 12.95, 1.39], [6.93, 8.18, 8.64], [6.48, 10.06, 7.0], [12.17, 7.72, 0.03], [8.39, 12.73, 11.34], [1.17, 0.7, 6.01], [13.88, 0.67, 0.33], [7.83, 3.66, 9.78], [10.27, 10.41, 8.75], [2.96, 7.97, 8.43], [0.5, 11.51, 0.66], [0.68, 7.75, 9.43], [10.75, 5.61, 0.78], [5.9, 9.82, 13.35], [8.76, 0.97, 6.41], [12.34, 14.56, 7.97], [12.37, 9.48, 7.74], [3.57, 7.14, 4.68], [4.82, 7.78, 10.01], [2.19, 1.08, 2.45], [7.3, 7.7, 13.07]], "Si": [[3.73, 9.54, 4.89], [9.96, 6.64, 8.27], [12.42, 4.89, 3.86], [0.01, 14.04, 13.03], [9.12, 8.45, 9.61], [5.69, 6.78, 1.58], [13.43, 2.96, 4.86], [2.34, 13.95, 12.94], [12.28, 1.13, 3.87], [5.2, 1.01, 4.38], [1.17, 14.46, 9.54], [0.76, 8.65, 2.75], [9.38, 7.89, 11.88], [6.1, 5.63, 12.74], [8.31, 13.19, 13.76], [10.66, 5.91, 11.88], [13.34, 8.89, 3.88], [10.01, 4.37, 13.46], [11.52, 1.15, 0.25], [12.09, 7.05, 4.8], [4.82, 1.07, 8.14], [7.4, 14.36, 9.79], [10.39, 4.39, 2.79], [12.03, 7.16, 7.16], [10.86, 2.14, 2.27]], "Te": [[10.84, 12.33, 10.41], [3.13, 12.05, 14.37], [0.06, 13.07, 7.79], [6.35, 0.05, 14.1], [5.06, 5.19, 10.48], [0.65, 8.85, 0.25], [1.63, 6.72, 11.63], [9.34, 1.23, 9.12], [3.42, 8.83, 12.05], [10.48, 13.46, 0.48], [10.59, 4.62, 9.7], [11.03, 2.18, 12.66], [5.78, 2.6, 6.34], [7.55, 11.16, 0.49], [13.44, 2.41, 7.34], [14.0, 10.32, 5.87], [14.05, 5.91, 8.05], [13.03, 6.3, 12.45], [4.58, 9.0, 1.65], [2.36, 1.82, 8.25], [7.7, 5.97, 7.31], [6.73, 10.83, 10.9], [5.63, 1.45, 10.51], [4.61, 2.37, 2.4], [14.1, 0.96, 11.07], [6.13, 10.09, 4.35], [13.68, 9.67, 9.97], [13.45, 4.95, 1.53], [9.95, 3.31, 5.87], [12.01, 10.24, 2.21], [1.58, 6.35, 3.24], [3.44, 5.9, 6.96], [13.91, 14.12, 2.68], [1.05, 2.67, 0.31], [5.97, 13.46, 7.81], [8.12, 7.09, 0.87], [5.72, 5.91, 3.94], [10.62, 9.55, 13.26], [1.34, 2.96, 4.34], [8.7, 11.54, 7.02], [10.11, 10.38, 4.22], [11.15, 14.13, 5.5], [3.13, 1.7, 13.21], [9.65, 7.62, 4.3], [3.45, 13.95, 4.98], [13.72, 11.76, 13.0], [7.65, 3.57, 12.79], [3.49, 10.3, 7.34], [2.86, 13.02, 10.66], [7.28, 14.18, 3.73], [4.36, 5.34, 14.56], [8.33, 1.7, 2.24], [2.0, 10.79, 3.53]]}}, "density": {"method": "The volume that VASP's r²SCAN+rVV10 gave after the learned potential's quench.", "known_error": "It was about 4% under the measured density in 32 chalcogenide glasses and films.", "g_per_cm3": 4.81}, "thermal_conductivity": {"method": "Calculated by the harmonic theory of Allen and Feldman, in r²SCAN+rVV10 without spin, by our plane-wave PAW DFT code. That relaxed the cell's atoms again at its volume, to 0.003 eV/Å, and found its force constants by perturbation theory, at 300 eV and Γ. They were interpolated to 4×4×4 wavevectors. The long-ranged forces of the Born charges are left out in this cell, where the filled and empty levels at that k-point, which may be a defect's, lie within 0.5 eV, and the levels there are smeared by 0.05 eV. A mode's diffusivity sums its couplings to the others by the heat flux, and we gave that sum's delta function a Gaussian's standard deviation of 0.36 meV, which is four spacings of the lower half of the modes. The modes have Bose–Einstein statistics, and the structure is frozen at every temperature. Anharmonicity, the long free paths of sound waves, any electrons' heat and a film's interfaces are left out.", "known_error": "It usually reads low, and it failed its check on changes. For about 35 chalcogenide glasses and films at room temperature, it gave a median of about 0.75 of the measured value, and 0.6 to 1.15 for eight in ten. Most bulk selenides read about 0.7, as did Ge₂Sb₂Te₅, the best-measured film, while one laboratory's films and two Te-rich glasses mostly read high. It followed the changes among bulk Ge–Ga–Se glasses, but among like tellurides it did worse than assuming none. Other temperatures are unchecked, and many such glasses soften or crystallise below 600 K.", "at_300_k_w_per_m_k": 0.14, "along_x_y_and_z_at_300_k_w_per_m_k": [0.159, 0.107, 0.156], "by_temperature_w_per_m_k": {"100 K": 0.13, "150 K": 0.136, "200 K": 0.138, "250 K": 0.14, "300 K": 0.14, "400 K": 0.141, "500 K": 0.142, "600 K": 0.142}}, "run_times": ["r²SCAN+rVV10 relaxation, perturbation theory and Allen–Feldman sums in our DFT code (100 atoms): 866 s on 16 vCPUs (AMD EPYC)."]}